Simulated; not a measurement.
{"material": "amorphous SiO₂/largely crystalline HfO₂ with an oxide layer of 75% Na and 25% Li", "family": "dipole layers between amorphous silica and largely crystalline hafnia", "design": {"dopant": "Li", "codopant": "Na", "share": 75}, "added_cations_1e14_per_cm2": {"Li": 1.81, "Na": 5.44}, "method": "Learned potentials made this structure. NEP89 quenched the two films, and PET-MAD relaxed them, and then, with every mass set to 25 u, melted the middle of the stack at 5000 K, held it at 3200 K for 4.5 ps, cooled it to 1400 K in 9 ps and then to 100 K, and relaxed it. r²SCAN at 500 eV (PAW, Γ point, dipole correction) then relaxed it for up to 12 steps, towards 0.12 eV/Å. Atoms tagged 0 stayed where the potentials put them, and those tagged 2 moved as one body. The undoped stacks' and crystalline oxides' values were calculated beforehand in the DFT code, with the same PAW files. A threshold shift is the vacuum step of a blank, which is the same stack with a layer of HfO₂, less this stack's.", "check_against_measurements": "This method missed its check: for six elements, differences between mean shifts were 0.32 V off, where 0.25 was allowed and predicting no change gives 0.44. That supports a large change's direction, and not its size. The other quantities are unchecked. No measured shift was compared for Li. No measured shift was compared for Na.", "limits": "There is no silicon channel, gate metal or fixed charge, and the layer was put at the interface by hand. The potentials have no explicit long-range electrostatics. PET-MAD's energies favour large dipoles more than r²SCAN's do, so it probably exaggerates differences between layers. The slab's free faces can set its gap. The melt's height is fixed by an assumed volume for each oxide, which the added thickness mostly repeats.", "note": "This is one small glass. Its step scatters from glass to glass by 0.6 to 1.2 V, depending on the layer, so only the mean of many is a prediction. A state's shares are as the DFT code divides it among the atoms, and another division would give other shares.", "zero_of_the_shifts": "The blank only adds HfO₂ to HfO₂, which should shift nothing, yet its vacuum step lies 0.26 ± 0.05 V from that of the stack with no layer, for an unknown cause. So the zero of these shifts is unsure by about that much, and those from the blank were mostly more negative than the measured ones.", "threshold_shift_of_all_cells_V": {"mean": -1.454, "standard_error": 0.088, "cells": 125, "mean_from_the_stack_with_no_layer": -1.189}, "r2SCAN": {"vacuum_step_hafnia_less_silica_eV": -0.158, "slab_gap_eV": 3.693, "highest_filled_state_shares": {"O": 0.93, "Si": 0.05, "Hf": 0.01, "Na": 0.01, "Li": 0.0}, "lowest_empty_state_shares": {"O": 0.62, "Si": 0.21, "Hf": 0.05, "Na": 0.12, "Li": 0.01}, "threshold_shift_V": -1.387, "largest_force_left_eV_per_angstrom": 0.204, "dopants": {"Li": {"effective_coordination_number": 3.44, "oxygen_bond_angstrom": 1.99, "share_of_its_oxygens_on_Si": 0.5, "share_of_its_oxygens_on_Hf": 0.75}, "Na": {"effective_coordination_number": 3.92, "oxygen_bond_angstrom": 2.362, "share_of_its_oxygens_on_Si": 0.65, "share_of_its_oxygens_on_Hf": 0.58}}, "Si_O_Si_bridges": 44, "oxygens_on_one_Si": 9, "O_O_bonds": 0}, "structure_from_the_learned_potentials": {"cell_angstrom": [10.5, 10.5, 28.0], "elements": "O Si Si Si O O O Si O O O O O O O Si O O Si Si O O Si O O Si O O Si O Si O Si O Si O O O Si O O O O O Si Si O O O Si O O O O Si O O Si O O O O O Si O Si O Si Si Si O O O O O Hf O Hf O O Hf Hf Hf Hf Hf O O O Hf O O O O Hf O Hf O O O O O O O O O O O O O Hf O Hf Hf O Hf Hf O O O O Hf Hf O O O Hf O O Hf O Hf Hf Hf O O O Hf O O O O Hf O O Na O Na O Na Na Na Li O Na O Li", "tags": "111010100110101011000100100011101000011111101111011010101000010100111010111121111111212121222221221212221222122122211111211122211122221122122121111111111111", "positions_angstrom": [[2.054, 6.786, 14.841], [6.811, 8.364, 10.446], [2.664, 7.276, 13.424], [6.634, 8.382, 7.496], [7.645, 4.503, 10.912], [3.826, 2.789, 8.811], [8.159, 9.043, 10.976], [9.465, 2.589, 8.264], [0.504, 2.255, 7.8], [2.28, 9.075, 10.178], [1.935, 6.191, 9.614], [0.215, 10.23, 7.758], [5.543, 8.841, 11.399], [9.564, 5.928, 6.077], [6.576, 1.673, 11.702], [0.152, 10.073, 6.122], [9.718, 3.578, 12.232], [6.787, 6.774, 10.454], [8.408, 1.641, 5.827], [4.251, 2.934, 7.272], [5.741, 6.997, 7.498], [5.764, 10.003, 13.782], [5.97, 5.375, 7.419], [7.142, 5.053, 6.355], [8.446, 5.551, 13.352], [5.689, 0.572, 6.089], [8.088, 7.968, 6.953], [10.138, 7.206, 8.387], [9.141, 4.028, 10.799], [2.732, 6.051, 12.296], [6.17, 5.195, 10.433], [8.391, 1.663, 7.462], [2.95, 2.546, 10.158], [6.766, 9.087, 8.938], [2.854, 0.858, 6.135], [1.548, 0.157, 5.463], [4.211, 0.313, 5.419], [1.742, 1.449, 9.857], [0.311, 6.487, 9.708], [8.354, 7.198, 15.366], [5.348, 4.152, 11.493], [0.075, 9.935, 11.584], [2.463, 3.963, 10.75], [4.683, 4.481, 6.972], [1.196, 8.777, 11.28], [5.559, 8.596, 13.057], [1.819, 8.49, 12.774], [9.238, 2.584, 9.881], [3.076, 2.492, 6.21], [9.188, 4.095, 13.734], [10.118, 5.103, 10.094], [6.43, 4.784, 8.855], [0.197, 7.518, 10.926], [9.149, 4.119, 7.868], [8.202, 7.062, 13.794], [2.651, 0.53, 7.745], [4.434, 5.908, 10.155], [9.586, 7.378, 6.854], [9.504, 0.503, 5.429], [8.792, 3.213, 5.428], [6.974, 1.133, 5.238], [3.952, 1.936, 11.301], [6.045, 9.573, 6.584], [5.316, 2.619, 12.041], [5.433, 1.809, 7.126], [8.686, 4.574, 6.374], [8.556, 0.318, 12.838], [9.137, 9.482, 12.18], [2.979, 5.516, 10.742], [1.196, 0.878, 8.379], [7.999, 3.032, 14.132], [10.424, 8.464, 5.956], [8.416, 2.721, 19.113], [4.955, 5.236, 18.988], [1.443, 2.765, 19.148], [8.242, 6.832, 17.294], [10.181, 1.339, 20.946], [3.211, 3.997, 18.538], [4.888, 7.976, 19.167], [6.556, 5.481, 16.994], [7.043, 1.244, 13.834], [10.186, 3.959, 18.655], [10.265, 9.215, 18.559], [6.578, 9.368, 18.711], [6.681, 5.118, 22.335], [3.017, 2.639, 17.127], [4.932, 9.07, 22.699], [4.92, 2.791, 19.106], [4.932, 7.702, 21.229], [3.395, 7.978, 17.049], [3.176, 3.868, 20.749], [6.68, 6.586, 20.94], [10.184, 3.867, 20.752], [10.18, 5.116, 22.338], [3.179, 1.338, 20.944], [8.47, 1.482, 17.207], [4.928, 3.821, 22.7], [1.433, 9.067, 22.701], [9.216, 8.248, 13.24], [10.18, 6.586, 20.944], [4.987, 10.442, 18.346], [1.433, 3.82, 22.712], [1.43, 1.009, 22.761], [8.43, 1.013, 22.76], [6.753, 2.638, 17.102], [8.427, 6.265, 22.758], [6.688, 3.865, 20.752], [4.932, 1.011, 22.753], [1.196, 5.207, 18.146], [4.931, 2.452, 21.228], [6.688, 9.115, 20.746], [1.429, 1.358, 17.533], [1.43, 7.701, 21.226], [1.43, 6.263, 22.759], [8.431, 7.704, 21.227], [1.716, 6.795, 16.974], [7.778, 0.578, 15.588], [10.26, 7.68, 17.097], [10.205, 2.62, 17.16], [8.612, 5.185, 18.402], [10.181, 10.364, 22.332], [3.17, 9.415, 18.55], [1.529, 7.957, 18.901], [3.386, 5.447, 16.985], [3.182, 6.587, 20.944], [6.683, 10.367, 22.331], [10.183, 9.116, 20.745], [8.233, 10.482, 18.521], [6.658, 3.969, 18.582], [8.467, 7.973, 19.045], [1.43, 2.454, 21.235], [8.433, 2.456, 21.233], [3.18, 10.363, 22.331], [8.436, 3.821, 22.71], [10.289, 0.076, 17.031], [4.174, 7.923, 13.621], [3.18, 5.116, 22.336], [6.684, 1.338, 20.941], [6.549, 8.051, 17.199], [4.932, 6.264, 22.762], [8.434, 9.07, 22.702], [4.953, 6.635, 17.6], [3.18, 9.115, 20.744], [1.409, 0.013, 19.057], [3.994, 10.302, 10.724], [2.706, 10.484, 16.879], [9.46, 9.372, 15.289], [5.27, 2.478, 13.663], [3.455, 7.674, 8.819], [4.152, 9.646, 15.442], [1.922, 4.39, 14.351], [8.261, 1.373, 11.114], [10.335, 4.3, 14.776], [6.223, 4.029, 15.184], [6.708, 7.49, 13.305], [4.808, 1.678, 17.61]]}, "structure_after_r2SCAN": {"cell_angstrom": [10.5, 10.5, 28.0], "elements": "O Si Si Si O O O Si O O O O O O O Si O O Si Si O O Si O O Si O O Si O Si O Si O Si O O O Si O O O O O Si Si O O O Si O O O O Si O O Si O O O O O Si O Si O Si Si Si O O O O O Hf O Hf O O Hf Hf Hf Hf Hf O O O Hf O O O O Hf O Hf O O O O O O O O O O O O O Hf O Hf Hf O Hf Hf O O O O Hf Hf O O O Hf O O Hf O Hf Hf Hf O O O Hf O O O O Hf O O Na O Na O Na Na Na Li O Na O Li", "tags": "111010100110101011000100100011101000011111101111011010101000010100111010111121111111212121222221221212221222122122211111211122211122221122122121111111111111", "positions_angstrom": [[1.849, 7.215, 14.674], [6.742, 8.422, 10.448], [2.615, 7.475, 13.287], [6.634, 8.382, 7.496], [7.676, 4.625, 10.871], [3.826, 2.789, 8.811], [8.028, 9.153, 11.045], [9.465, 2.589, 8.264], [0.504, 2.255, 7.8], [2.034, 9.337, 9.889], [1.96, 6.247, 9.584], [0.215, 10.23, 7.758], [5.436, 8.845, 11.378], [9.564, 5.928, 6.077], [6.715, 1.779, 11.75], [0.152, 10.073, 6.122], [9.551, 3.438, 12.176], [6.779, 6.835, 10.443], [8.408, 1.641, 5.827], [4.251, 2.934, 7.272], [5.741, 6.997, 7.498], [5.733, 10.054, 13.703], [5.97, 5.375, 7.419], [7.142, 5.053, 6.355], [8.396, 5.47, 13.409], [5.689, 0.572, 6.089], [8.088, 7.968, 6.953], [10.138, 7.206, 8.387], [9.124, 4.056, 10.751], [2.704, 6.203, 12.231], [6.168, 5.262, 10.414], [8.391, 1.663, 7.462], [2.981, 2.576, 10.168], [6.766, 9.087, 8.938], [2.854, 0.858, 6.135], [1.548, 0.157, 5.463], [4.211, 0.313, 5.419], [1.742, 1.53, 9.858], [0.336, 6.509, 9.698], [8.423, 7.256, 15.269], [5.397, 4.207, 11.495], [-0.049, 10.015, 11.529], [2.524, 4.011, 10.756], [4.683, 4.481, 6.972], [1.097, 8.934, 11.091], [5.55, 8.614, 13.035], [2.019, 8.747, 12.448], [9.24, 2.618, 9.864], [3.076, 2.492, 6.21], [9.277, 4.047, 13.706], [10.178, 5.124, 10.15], [6.43, 4.784, 8.855], [0.207, 7.582, 10.881], [9.149, 4.119, 7.868], [8.231, 7.04, 13.722], [2.651, 0.53, 7.745], [4.452, 5.948, 10.145], [9.586, 7.378, 6.854], [9.504, 0.503, 5.429], [8.792, 3.213, 5.428], [6.974, 1.133, 5.238], [4.027, 1.96, 11.288], [6.045, 9.573, 6.584], [5.392, 2.666, 12.015], [5.433, 1.809, 7.126], [8.686, 4.574, 6.374], [8.561, 0.242, 13.079], [9.069, 9.498, 12.205], [2.991, 5.572, 10.728], [1.196, 0.878, 8.379], [8.187, 2.974, 14.34], [10.424, 8.464, 5.956], [8.267, 3.253, 18.872], [4.808, 5.808, 18.788], [1.318, 3.344, 18.907], [8.096, 7.34, 17.178], [10.046, 1.927, 20.716], [3.084, 4.553, 18.33], [4.776, 8.562, 18.926], [6.398, 5.992, 16.805], [6.979, 1.289, 13.909], [10.038, 4.508, 18.451], [10.099, 9.839, 18.355], [6.485, 9.948, 18.452], [6.546, 5.706, 22.105], [2.82, 3.287, 16.832], [4.798, 9.658, 22.469], [4.75, 3.346, 18.84], [4.798, 8.29, 20.999], [3.263, 8.563, 16.823], [3.042, 4.456, 20.519], [6.546, 7.174, 20.71], [10.05, 4.455, 20.522], [10.046, 5.704, 22.108], [3.044, 1.926, 20.714], [8.337, 2.024, 17.016], [4.794, 4.409, 22.47], [1.299, 9.655, 22.471], [9.261, 8.161, 13.101], [10.045, 7.174, 20.714], [4.885, 11.02, 18.142], [1.298, 4.408, 22.482], [1.296, 1.597, 22.531], [8.296, 1.601, 22.53], [6.624, 3.169, 16.874], [8.293, 6.853, 22.528], [6.553, 4.453, 20.522], [4.797, 1.599, 22.523], [0.954, 5.805, 17.883], [4.797, 3.04, 20.998], [6.554, 9.703, 20.516], [1.282, 1.929, 17.279], [1.296, 8.289, 20.996], [1.295, 6.851, 22.529], [8.297, 8.292, 20.997], [1.539, 7.41, 16.82], [7.404, 0.731, 15.748], [10.096, 8.321, 16.906], [10.044, 3.198, 16.956], [8.431, 5.724, 18.283], [10.046, 10.952, 22.102], [3.066, 10.007, 18.323], [1.41, 8.541, 18.682], [3.202, 6.031, 16.828], [3.048, 7.175, 20.714], [6.549, 10.955, 22.101], [10.048, 9.704, 20.515], [8.187, 11.056, 18.412], [6.499, 4.513, 18.353], [8.332, 8.551, 18.853], [1.296, 3.042, 21.005], [8.298, 3.044, 21.003], [3.046, 10.951, 22.101], [8.302, 4.409, 22.48], [10.146, 0.665, 16.774], [4.161, 7.972, 13.613], [3.045, 5.704, 22.106], [6.55, 1.926, 20.711], [6.45, 8.564, 16.971], [4.798, 6.851, 22.532], [8.3, 9.658, 22.472], [4.811, 7.19, 17.39], [3.046, 9.703, 20.514], [1.277, 0.601, 18.808], [3.652, 10.267, 11.182], [2.622, 11.1, 16.655], [9.325, 9.73, 15.156], [5.317, 2.557, 13.652], [3.423, 7.842, 8.812], [3.955, 10.088, 15.197], [2.111, 4.648, 14.971], [8.582, 1.65, 11.483], [10.593, 4.311, 14.47], [6.406, 4.423, 14.918], [6.72, 7.518, 13.279], [4.692, 2.219, 17.315]]}, "run_times": ["melt and quench of 2 cells with the learned potential PET-MAD, 64 runs (156 atoms): 2,071 to 7,393 s each on 4 vCPUs (AMD EPYC, Intel Xeon).", "r²SCAN relaxation, 126 runs (156 atoms): 105 to 1,042 s each on 16 vCPUs (AMD EPYC, Intel Xeon).", "HSE06 single point, 4 runs (156 atoms): 309 to 415 s each on 16 vCPUs (AMD EPYC)."]}